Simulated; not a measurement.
{"formula": "Cs2MnZrSe4", "space_group": "Fddd", "property": "magnetic ground state among collinear orders", "method": {"name": "r²SCAN+rVV10", "program": "dft", "known_error": "On insulators without a U in our tests, it told rightly whether a magnet has a net moment or is an antiferromagnet in 124 of 135, missed measured ordered moments by 0.4 μB on average, and gave an order to 9 of 22 that really have none. Its competing phases and elements may have used any of our builds. Put on one zero, their energies agreed within 0.13 meV per atom in nine of ten, but about one magnetic run in fifty ended in another state."}, "notes": ["The moments are spins alone, and a site's is that within a sphere whose radius is about 0.4 of its atom's shortest bond.", "Without a U, the gap in r²SCAN+rVV10 of a compound with moments on an open d shell can be several times too narrow."], "caution": "Some of these results are doubtful; see the notes after them.", "structure": {"origin_choice": 2, "cell": {"a": 6.279, "b": 14.298, "c": 25.559}, "sites": [["Cs", "16g", 0.125, 0.125, 0.447], ["Mn", "8a", 0.125, 0.125, 0.125], ["Zr", "8b", 0.125, 0.125, 0.625], ["Se", "32h", 0.1264, 0.2756, 0.3206]], "relaxed_in": "r²SCAN+rVV10", "starting_structure": "a calculated one from the Alexandria database"}, "values": {"magnetic_order": "antiferromagnetic", "kind_of_order_is_decided_in_this_method": true, "net_moment_μB_per_formula_unit": 0.0, "site_moments_μB": {"Mn": [4.21, -4.21], "Zr": [0.08, -0.08]}, "list_of_orders": [{"order": "the ground state's order (spins opposed in none of the Mn–Mn pairs at 6.28 Å and half at 7.49 Å)", "energy_meV_per_magnetic_atom": -0.7}, {"order": "parallel spins", "energy_meV_per_magnetic_atom": 0}, {"order": "spins opposed in none of the Mn–Mn pairs at 6.28 Å and all at 7.49 Å", "energy_meV_per_magnetic_atom": 0.0}, {"order": "spins opposed in all of the Mn–Mn pairs at 6.28 Å and 1/4 at 7.49 Å", "energy_meV_per_magnetic_atom": 2.4}]}, "ground_state": {"method": "r²SCAN+rVV10", "program": "dft", "energy_above_hull_meV_per_atom": 62}, "notes_on_the_results": {"notes": ["By their coarse meshes of k-points, the list's energies can be several meV off.", "Spins are parallel out to 6.28 Å, and opposed in half of the Mn–Mn pairs at 7.49 Å and in all at 7.81 Å. The spins form alternating (101) layers, 3.0 Å apart. With its spins parallel, the net moment is 5.00 μB per formula unit, which counts the spin outside the spheres too.", "This is the lowest state found from five collinear starts. The list's distances and energies, per Mn, are from rougher runs with fewer k-points, on the structure relaxed from parallel spins. With the full k-points, and relaxed only where that promised a gain, this state lies 0.7 meV per Mn below parallel spins. Relaxing this order promised next to no gain, so its structure is the one to which the parallel start relaxed. The list leaves out further states, from +2.7 up."]}}